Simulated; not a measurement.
{"formula": "Ba3Au4Ge4", "space_group": "Immm", "property": "orbital make-up of the electronic states", "method": {"name": "r²SCAN, with Löwdin's projections of the states", "program": "our DFT code", "known_error": "In our tests on 61 crystals, our DFT code and VASP agreed within 0.05 eV on a centre and 1 point on a share nine times in ten, but another choice of orbitals often changes a share by 10 to 60% of itself, and typically moves a centre by 0.1 eV, or by 0.3 for an early metal's d and 0.7 for a metal's p."}, "notes": ["Our DFT code projects the states on free atoms' orbitals, made orthogonal by Löwdin's method, and our own script averages over energy, so counts and shares are approximate.", "A shell's centre is the mean energy of the middle 80% of its filled states, over all its element's atoms, and its marks are the means around their 10% and 90% points. Its count includes its share of the bonds, so a formally empty shell has one too.", "Energies are from the Fermi level, and states are counted down to −12 eV, or −17 for Ba 5p, Ge 4s and Ge 4p. A shell may have gaps between its marks, so its centre is a mean and needn't be a level. Weight in a distant band can pull a mark far out, and the centre too.", "Densities of states are of both spins, and are converged to about 5%, except beside narrow peaks and in dips. Those at the Fermi level are averaged over about 0.1 eV, so beside a steep edge they take in its tail.", "The rest of the states lies in shells that aren't named, such as most elements' outer s, or in no orbital, as between the atoms. Most metals' empty p shells aren't projected on, so their neighbours' counts and shares take in part of that weight.", "The empty d shell of Ba is projected on for the shares, and not for the counts.", "The d shell of Ba is wide enough to take in part of the neighbours' states, so its weight at the Fermi level can be too high.", "These states are calculated without spin–orbit coupling, which would split Au 5d and Ba 5p."], "structure": {"cell": {"a": 4.591, "b": 4.741, "c": 25.899}, "sites": [["Ba", "2a", 0, 0, 0], ["Ba", "4j", 0.5, 0, 0.1494], ["Au", "4i", 0, 0, 0.2489], ["Au", "4j", 0.5, 0, 0.4026], ["Ge", "4i", 0, 0, 0.4516], ["Ge", "4j", 0.5, 0, 0.3005]], "relaxed_in": "r²SCAN", "starting_structure": "a calculated one from the Open Quantum Materials Database"}, "values": {"filled_shells": {"Ba 5p": {"electrons_per_atom": 6.0, "centre_eV": -13.54, "lower_mark_eV": -13.7, "upper_mark_eV": -12.9}, "Au 5d": {"electrons_per_atom": 9.7, "centre_eV": -4.74, "lower_mark_eV": -5.6, "upper_mark_eV": -3.6}, "Ge 4s": {"electrons_per_atom": 1.7, "centre_eV": -8.32, "lower_mark_eV": -9.9, "upper_mark_eV": -2.6}, "Ge 4p": {"electrons_per_atom": 3.4, "centre_eV": -2.57, "lower_mark_eV": -6.2, "upper_mark_eV": -0.3}}, "states_at_the_fermi_level_per_eV_per_atom": 0.5, "mean_states_per_eV_per_atom_in_ranges_from_the_fermi_level": {"−1.5 to 0 eV": 0.51, "−0.3 to 0 eV": 0.59, "0 to 0.3 eV": 0.48, "0 to 1.5 eV": 0.38}, "shares_at_the_fermi_level_percent": {"Ge 4p": 50, "Ba 5d": 30, "Au 5d": 9, "Ge 4s": 2, "the rest": 9}, "states_at_the_fermi_level_per_eV_per_atom_of_its_element": {"Ba 5d": 0.54, "Au 5d": 0.13, "Ge 4s": 0.024, "Ge 4p": 0.68}}, "ground_state": {"method": "r²SCAN", "program": "our DFT code", "energy_above_hull_meV_per_atom": 21, "magnetic_order": "none"}, "notes_on_the_results": {"notes": ["Within 1.5 eV of the Fermi level the density of states, per eV and atom and averaged over about 0.1 eV, is highest (0.65) at −0.30 eV. It stays above half of that from −1.73 to +0.68 eV. Within 1.5 eV of the Fermi level it is lowest (0.27) at +0.85 eV."]}, "run_times": {"this_property": ["Our DFT code, r²SCAN single point with density of states, 2 runs (11 atoms, 8×8×8 k-mesh, 15×15×15 k-mesh for the density of states): 2.2 to 2.3 min each on 16 vCPUs.", "Of these, the runs added for the analysis of the shells used 36 vCPU-minutes.", "Of these, the runs added for the analysis of the Fermi level used 35 vCPU-minutes."]}}